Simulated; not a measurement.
{"formula": "Zr5Co2Au", "space_group": "I4/mcm", "property": "orbital make-up of the electronic states", "method": {"name": "r²SCAN, with Löwdin's projections of the states", "program": "our DFT code", "known_error": "In our tests on 61 crystals, our DFT code and VASP agreed within 0.05 eV on a centre and 1 point on a share nine times in ten, but another choice of orbitals often changes a share by 10 to 60% of itself, and typically moves a centre by 0.1 eV, or by 0.3 for an early metal's d and 0.7 for a metal's p."}, "notes": ["Our DFT code projects the states on free atoms' orbitals, made orthogonal by Löwdin's method, and our own script averages over energy, so counts and shares are approximate.", "A shell's centre is the mean energy of the middle 80% of its filled states, over all its element's atoms, and its marks are the means around their 10% and 90% points. Its count includes its share of the bonds, so a formally empty shell has one too.", "Energies are from the Fermi level, and states are counted down to −12 eV, or −17 for Zr 4d. A shell may have gaps between its marks, so its centre is a mean and needn't be a level. Weight in a distant band can pull a mark far out, and the centre too.", "Densities of states are of both spins, and are converged to about 5%, except beside narrow peaks and in dips. Those at the Fermi level are averaged over about 0.1 eV, so beside a steep edge they take in its tail.", "The rest of the states lies in shells that aren't named, such as most elements' outer s, or in no orbital, as between the atoms. Most metals' empty p shells aren't projected on, so their neighbours' counts and shares take in part of that weight.", "These states are calculated without spin–orbit coupling, which would split Au 5d.", "The remaining notes are on the crystal's structure and ground state.", "r²SCAN puts the magnetic metals Cr, Fe and Co too low in energy beside many of their compounds, so one that has been made can seem unstable, most of all where that element is among its competing phases."], "caution": "The crystal's structure or ground state is in some doubt; see the notes after the results.", "structure": {"cell": {"a": 7.278, "c": 11.464}, "sites": [["Zr", "4c", 0, 0, 0], ["Zr", "16l", 0.1552, 0.6552, 0.1397], ["Co", "8h", 0.3701, 0.8701, 0], ["Au", "4a", 0, 0, 0.25]], "relaxed_in": "r²SCAN", "starting_structure": "a calculated one from the Alexandria database"}, "values": {"filled_shells": {"Zr 4d": {"electrons_per_atom": 3.1, "centre_eV": -1.93, "lower_mark_eV": -4.4, "upper_mark_eV": -0.4}, "Co 3d": {"electrons_per_atom": 7.8, "centre_eV": -2.13, "lower_mark_eV": -3.1, "upper_mark_eV": -1.0}, "Au 5d": {"electrons_per_atom": 9.5, "centre_eV": -5.55, "lower_mark_eV": -5.8, "upper_mark_eV": -4.7}}, "states_at_the_fermi_level_per_eV_per_atom": 0.68, "mean_states_per_eV_per_atom_in_ranges_from_the_fermi_level": {"−1.5 to 0 eV": 0.97, "−0.3 to 0 eV": 0.75, "0 to 0.3 eV": 0.94, "0 to 1.5 eV": 1.18}, "shares_at_the_fermi_level_percent": {"Zr 4d": 63, "Co 3d": 20, "Au 5d": 1, "the rest": 16}, "states_at_the_fermi_level_per_eV_per_atom_of_its_element": {"Zr 4d": 0.69, "Co 3d": 0.54, "Au 5d": 0.062}}, "ground_state": {"method": "r²SCAN", "program": "our DFT code", "energy_above_hull_meV_per_atom": 68, "magnetic_order": "antiferromagnetic", "kind_of_order_is_decided_in_this_method": false}, "notes_on_the_results": {"notes": ["Within 1.5 eV of the Fermi level the density of states, per eV and atom and averaged over about 0.1 eV, is highest (1.60) at +0.55 eV. Within 1.5 eV of the Fermi level it is lowest (0.68) at the Fermi level.", "The remaining notes are on the crystal's structure and ground state.", "The magnetic order is undecided, since the lowest states are too close to rank with confidence. DFT often gives a metal weak moments that the real one lacks, so this one's may not be real."]}, "run_times": {"this_property": ["Our DFT code, r²SCAN single point with density of states (32 atoms, 75 k-points, 486-point k-mesh for the density of states, spin-polarised): 2.5 min on 16 vCPUs (AMD EPYC)."]}}